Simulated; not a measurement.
{"formula": "LaNpO4(OH)2", "space_group": "P-1", "property": "orbital make-up of the electronic states", "method": {"name": "r²SCAN, with Löwdin's projections of the states", "program": "our DFT code", "known_error": "In our tests on 61 crystals, our DFT code and VASP agreed within 0.05 eV on a centre and 1 point on a share nine times in ten, but another choice of orbitals often changes a share by 10 to 60% of itself, and typically moves a centre by 0.1 eV, or by 0.3 for an early metal's d and 0.7 for a metal's p."}, "notes": ["Our DFT code projects the states on free atoms' orbitals, made orthogonal by Löwdin's method, and our own script averages over energy, so counts and shares are approximate.", "A shell's centre is the mean energy of the middle 80% of its filled states, over all its element's atoms, and its marks are the means around their 10% and 90% points. Its count includes its share of the bonds, so a formally empty shell has one too.", "What a shell has below the lowest energy that is counted, as in the 2s bands of N, O and F, is left out, so its count can be short.", "Energies are from the valence-band top, and states are counted down to −12 eV. A shell may have gaps between its marks, so its centre is a mean and needn't be a level. Weight in a distant band can pull a mark far out, and the centre too.", "In reality the 5f states of Np are much changed by spin–orbit coupling and by correlation, which are left out, so their figures are only a rough guide.", "The shares of the highest filled and the lowest empty state are means over any states that are degenerate with them. Those within 0.3 eV can differ, since a flatter band nearby can outweigh that state.", "The rest of the states lies in shells that aren't named, such as most elements' outer s, or in no orbital, as between the atoms. Most metals' empty p shells aren't projected on, so their neighbours' counts and shares take in part of that weight.", "The d shells of La and Np are wide enough to take in part of the neighbours' states, so their weight in the filled states can be too high.", "The f shell of La is empty in the free atom, so its count is mixed in from other states, and its weight in the filled states depends much on the projection.", "The remaining notes are on the crystal's structure and ground state.", "Where empty 5f levels set the gap, that in r²SCAN can be far narrower than a hybrid functional's, and we haven't tested it against measurement.", "With spin–orbit coupling a gap in r²SCAN is usually too narrow, so it needn't be nearer the real one than the gap without."], "structure": {"cell": {"a": 5.153, "b": 5.29, "c": 6.168, "alpha": 64.35, "beta": 68.65, "gamma": 63.91}, "sites": [["La", "1a", 0, 0, 0], ["Np", "1h", 0.5, 0.5, 0.5], ["O", "2i", 0.0779, 0.739, 0.7343], ["O", "2i", 0.2811, 0.5484, 0.2866], ["O", "2i", 0.4304, 0.1372, 0.7164], ["H", "2i", 0.0978, 0.2531, 0.2964]], "relaxed_in": "r²SCAN", "starting_structure": "a calculated one from the Alexandria database"}, "values": {"filled_shells": {"La 5d": {"electrons_per_atom": 1.0, "centre_eV": -2.71, "lower_mark_eV": -4.8, "upper_mark_eV": -0.8}, "La 4f": {"electrons_per_atom": 0.2, "centre_eV": -1.64, "lower_mark_eV": -3.7, "upper_mark_eV": -0.5}, "Np 6d": {"electrons_per_atom": 1.7, "centre_eV": -3.25, "lower_mark_eV": -4.7, "upper_mark_eV": -2.2}, "Np 5f": {"electrons_per_atom": 3.5, "centre_eV": -1.97, "lower_mark_eV": -3.1, "upper_mark_eV": -0.5}, "O 2p": {"electrons_per_atom": 4.6, "centre_eV": -2.21, "lower_mark_eV": -4.5, "upper_mark_eV": -0.5}, "H 1s": {"electrons_per_atom": 0.3, "centre_eV": -5.22, "lower_mark_eV": -5.6, "upper_mark_eV": -4.1}}, "shares_within_0.3_eV_of_the_valence_band_top_percent": {"O 2p": 80, "Np 5f": 11, "La 5d": 1, "La 4f": 1, "the rest": 6}, "shares_within_0.3_eV_of_the_conduction_band_bottom_percent": {"Np 5f": 99}, "shares_of_the_highest_filled_state_percent": {"O 2p": 83, "Np 5f": 10, "La 4f": 1, "the rest": 6}, "shares_of_the_lowest_empty_state_percent": {"Np 5f": 99}}, "ground_state": {"method": "r²SCAN", "program": "our DFT code", "energy_above_hull_meV_per_atom": 50, "magnetic_order": "none"}, "run_times": {"this_property": ["Our DFT code, r²SCAN single point with density of states (10 atoms, 180 k-points, 1,560-point k-mesh for the density of states): 17 s on 16 vCPUs (AMD EPYC)."]}}